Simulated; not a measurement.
{"formula": "In2AsP", "space_group": "I-42d", "property": "self-trapping of a carrier as a small polaron", "of": {"carrier": "electron"}, "method": {"name": "r²SCAN+rVV10 supercell at one k-point, searched from several distortions in PBEsol, with the carrier's self-interaction avoided by taking its energy from an orbital of the distorted, neutral cell and its forces from a run with a twentieth of it", "program": "VASP 6.6.1, with our DFT code for the permittivities", "known_error": "In 34 cases in oxides and halides, of which only three were free holes, it agreed with measurement on whether a carrier traps itself."}, "notes": ["A starting distortion around a single atom was calculated for In, and for no other element."], "caution": "The crystal's structure or ground state is in some doubt; see the notes after the results.", "structure": {"cell": {"a": 5.984, "c": 11.958}, "sites": [["In", "8d", 0.2606, 0.25, 0.125], ["As", "4a", 0, 0, 0], ["P", "4b", 0, 0, 0.5]], "relaxed_in": "r²SCAN+rVV10", "starting_structure": "a calculated one from the Alexandria database"}, "values": {"trapping_energy_eV": 0.0}, "ground_state": {"method": "r²SCAN+rVV10", "program": "our DFT code", "energy_above_hull_meV_per_atom": 2, "magnetic_order": "none"}, "notes_on_the_results": {"notes": ["The supercell has 48 atoms, and its images lie 11.2 Å apart. In that cell, at one mean-value k-point, away from Γ, VASP relaxed two starting distortions with PBEsol, in which none bound the electron, and then the likeliest of them with r²SCAN+rVV10. In r²SCAN+rVV10, at that k-point, the undistorted cell's lowest empty orbital is 48% on In, 27% on As and 25% on P, counting only what lies within spheres about the atoms, which would miss much of it if it is s-like.", "No self-trapped electron was found. From the likeliest starting structure it spread too far to count as localised in both functionals, even when the forces that it exerts on the atoms were artificially increased. So the trapping energy is given as 0. A large polaron, wider than the cell, isn't ruled out.", "The remaining notes are on the crystal's structure and ground state.", "At its size, the gap in r²SCAN+rVV10 is typically 20 to 40% too narrow, by our tests, and can be under half the real one."]}, "run_times": {"this_property": ["Our DFT code, r²SCAN single point, 2 runs (8 atoms): 8 s (75 k-points) and 11 s (200 k-points) on 4 vCPUs (AMD EPYC).", "Our DFT code, r²SCAN single point with band energies, 2 runs (8 atoms, 147 k-points): 8 s (bands at 3 k-points) and 22 s (bands at 70 k-points) on 4 vCPUs (AMD EPYC).", "Our DFT code, r²SCAN DFPT Γ-point phonons, permittivity and Born charges with their ground state (8 atoms, 200 k-points, further k-points of its own for the field's response): 44 s on 16 vCPUs (AMD EPYC)."]}}